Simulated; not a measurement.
{"formula": "SrCuF4", "space_group": "I4/mcm", "property": "altermagnetism and spin splitting", "method": {"name": "r²SCAN", "program": "dft", "known_error": "Its classing of a given order agreed with a second analysis for all 137 antiferromagnets in our tests, so it is as sure as the calculated order and structure."}, "notes": ["The remaining notes are on the crystal's structure and ground state.", "r²SCAN can choose the wrong magnetic order, or give one to a crystal that really has none."], "caution": "The crystal's structure or ground state is in some doubt; see the notes after the results.", "values": {"is_altermagnet": false, "largest_spin_moment_within_a_sphere_μB": 0.76, "best_other_order_less_best_altermagnet_meV_per_magnetic_atom": -1.2}, "structure": {"cell": {"a": 5.66, "c": 10.592}, "sites": [["Sr", "4a", 0, 0, 0.25], ["Cu", "4d", 0, 0.5, 0], ["F", "16l", 0.1697, 0.6697, 0.124]], "relaxed_in": "r²SCAN", "starting_structure": "a measured one from the Crystallography Open Database"}, "ground_state": {"method": "r²SCAN", "program": "dft", "energy_above_hull_meV_per_atom": 0, "magnetic_order": "antiferromagnetic"}, "notes_on_the_results": {"notes": ["In the calculated order, spins are parallel out to 4.00 Å, and opposed in all of the Cu–Cu pairs at 5.30 Å and in none at 5.66 Å. The real crystal's pattern can be another.", "It isn't an altermagnet, since a translation takes one spin's atoms to the other's, which makes the two spins' bands the same at every k-point. Of the orders that were searched, the best altermagnet lies 1.2 meV per Cu higher. That compares the best order of each sort on the structure and k-points of the search's rougher runs, and so leaves out what each gains by relaxing.", "The remaining notes are on the crystal's structure and ground state.", "Learned potentials relaxed some other structures of this formula and put them higher, and DFT didn't calculate them, so one may still be lower.", "Without a U, the gap in r²SCAN of a compound with moments on an open d shell can be several times too narrow."]}}